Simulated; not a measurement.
{"formula": "Cu2In2Te3S", "space_group": "C2", "property": "point defect", "of": {"defect": "F on Te's site", "site": ["Te", "2a", 0, 0.759, 0]}, "method": {"name": "r²SCAN+rVV10 supercell at one k-point, searched from several starting structures in PBEsol, corrected for its size, and set against HSE06's band edges", "program": "VASP 6.6.1, with our DFT code for the band edges and the permittivity, and pydefect 0.10.1 for the correction", "known_error": "Twenty donors' levels were 0.15 eV from measured ones on average, but the seven deeper than 0.1 eV were 0.4 off and the worst 1.4; formation energies were 0.5 eV off for Schottky and Frenkel pairs, nearly all in halides, and a like calculation of neutral oxygen vacancies was 0.8 eV off."}, "notes": ["Charges from +1 to −1 were calculated, in a supercell of 48 atoms whose images lie 11.3 Å apart. There, at one mean-value k-point, away from Γ, VASP relaxed ten defect structures with PBEsol, and then, with r²SCAN+rVV10, the best at each charge that the defect held. A relaxation stops, often at its first step in the second functional, once it is predicted to gain under 4 meV more in the first or 8 meV in the second, and that gain is counted. One that runs out of steps may have up to 50 meV left. The size correction (after Kumagai and Oba) uses a static permittivity of 12.5 to 13.7 by axis, from our DFT code's perturbation theory with r²SCAN. That functional gives this crystal a direct gap of only 0.45 eV, so the permittivity is a rough one, from a coarse k-mesh that avoids the points of high symmetry. Of two sites it is on the one that is lowest at a charge of +1, by 0.12 eV in PBEsol. Its other charges were started only there, and on another site its levels may differ.", "F₂ is taken as no richer than at 1000 K and 1 bar, and all else is at 0 K.", "Only the nearest neighbours are listed, so longer bonds may be left out.", "The remaining notes are on the crystal's structure and ground state.", "r²SCAN+rVV10 puts Cu's and Ag's filled d levels too high, so such a compound's gap is typically 0.6 to 1.1 eV too narrow, and can close.", "With spin–orbit coupling a gap in r²SCAN+rVV10 is usually too narrow, so it needn't be nearer the real one than the gap without."], "values": {"host_band_gap_eV": 0.99, "stable_charges": [1, -1], "transition_levels": [{"charges": "+1/-1", "above_valence_band_eV": 0.69, "below_conduction_band_eV": 0.3}], "formation_energy_with_fermi_level_at_valence_band_top_eV": {"+1": 0.92, "-1": 2.3}, "formation_energy_with_fermi_level_in_mid_gap_eV": 1.41, "growth_for_these_energies": {"favours_the_defect": "most", "chemical_potentials_from_elements_at_0_K_eV": {"F": -3.63, "Te": -0.45}, "in_equilibrium_with": ["the phases into which the crystal would decompose, in its place", "elemental Cu", "solid CuInTe₂ from the Materials Project", "solid InF₃ from the Materials Project", "solid InTe (structure by analogy)"]}}, "structure": {"cell": {"a": 13.473, "b": 6.014, "c": 6.04, "beta": 116.6}, "sites": [["Cu", "4c", 0.1131, 0, 0.8351], ["In", "4c", 0.1203, 0.4564, 0.3844], ["Te", "2a", 0, 0.759, 0], ["Te", "4c", 0.2492, 0.7257, 0.7884], ["S", "2b", 0, 0.2036, 0.5]], "relaxed_in": "r²SCAN+rVV10", "starting_structure": "a calculated one from the Open Quantum Materials Database"}, "ground_state": {"method": "r²SCAN+rVV10", "program": "our DFT code", "energy_above_hull_meV_per_atom": 20, "magnetic_order": "none"}, "notes_on_the_results": {"notes": ["Aligned by the mean electrostatic potential, HSE06's valence-band top lies 0.42 eV below r²SCAN+rVV10's, and its conduction-band bottom 0.14 eV above r²SCAN+rVV10's, whose gap is 0.43 eV with the supercell's settings. These values leave out spin–orbit coupling, which narrows the ground state's gap by 0.12 eV. Unless it is said below, a deep level stays put while those edges move, so its depth changes by that edge's shift.", "The level (+1/−1) takes more than one electron at once (negative U), and there the charge 0 lies 0.29 eV higher by a hydrogen-like estimate.", "At a charge of +1, it has 2 In at 2.18 Å, where Te had 2 Cu at 2.60 Å and 2 In at 2.82 Å (of which 2 Cu are now 4.01 Å away), and lies 1.3 Å off the site. At a charge of −1, it has 1 Cu at 2.08 Å and 1 In at 2.14 Å, where Te had 2 Cu at 2.60 Å and 2 In at 2.82 Å (of which 1 Cu is now 3.77 Å away and 1 In is now 3.09 Å away), and lies 1.1 Å off the site, and 2 In atoms have moved 0.7 Å towards the defect's site.", "These energies put the crystal 20 meV per atom above its competing phases of other formulas, which is within the functional's error, so it is taken as level with them, which narrows the chemical potentials' range or fixes them."]}, "run_times": {"this_property": ["Our DFT code, r²SCAN single point, 2 runs (8 atoms): 14 s (50 k-points) and 20 s (200 k-points) on 4 vCPUs.", "Our DFT code, r²SCAN single point with band energies, 3 runs (8 atoms): from 10 s (5×5×5 k-mesh, bands at 4 k-points) to 40 s (96 k-points, bands at 194 k-points) on 4 vCPUs, summing to 67 s.", "Our DFT code, HSE06 single point with band energies (8 atoms, 75 k-points, bands at 1 k-point): 2.0 min on 16 vCPUs (Intel Xeon).", "Our DFT code, HSE06 single point (8 atoms, 75 k-points): 62 s on 16 vCPUs (AMD EPYC).", "Our DFT code, r²SCAN DFPT permittivity and Born charges with their ground state (8 atoms, 48 k-points): 6.6 min on 4 vCPUs (AMD EPYC 9R45).", "Our DFT code, r²SCAN DFPT Γ-point phonons with their ground state (8 atoms, 48 k-points): 29 min on 4 vCPUs (AMD EPYC 9R45).", "pydefect, finite-size charge corrections, 12 runs: 2 to 3 s each on 4 vCPUs (AMD EPYC), summing to 29 s.", "Its runs, timed or not, include those on the perfect crystal, and any on an element, but not those behind its hull of competing phases."]}}